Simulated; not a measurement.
{"formula": "Sc2FeCo3", "space_group": "P6_3/mmc", "property": "magnetic ground state among collinear orders", "method": {"name": "r²SCAN", "program": "dft", "known_error": "On metals of V to Ni other than oxides and halides in our tests, it told rightly whether a magnet has a net moment or is an antiferromagnet in 82 of 96, made strong magnets' net moments 14% too large on average, and gave moments to 13 of 22 that have no magnetic order. Its competing phases and elements may have used any of our builds. Put on one zero, their energies agreed within 0.13 meV per atom in nine of ten, but about one magnetic run in fifty ended in another state."}, "notes": ["The moments are spins alone, and a site's is that within a sphere whose radius is about 0.4 of its atom's shortest bond.", "Moments that are too large can reverse the polarisation's sign, as they do in iron.", "r²SCAN puts the magnetic metals Cr, Fe and Co too low in energy beside many of their compounds, so one that has been made can seem unstable, most of all where that element is among its competing phases.", "In our tests r²SCAN made most magnetic metals' net moments too large, a few by over half. A weak moment can be several times too large, and even a large one may not be real."], "caution": "Some of these results are doubtful; see the notes after them.", "values": {"magnetic_order": "ferromagnetic", "kind_of_order_is_decided_in_this_method": true, "net_moment_μB_per_formula_unit": 5.7, "magnetisation_T": 0.79, "site_moments_μB": {"Sc": -0.44, "Fe": 2.74, "Co": 1.68}, "spin_polarisation_at_fermi_level_percent": -55, "list_of_orders": [{"order": "parallel spins", "energy_meV_per_magnetic_atom": 0}, {"order": "spins opposed in 2/3 of the Co–Co pairs at 2.43 Å, none of the Co–Fe pairs at 2.46 Å and none of the Co–Co pairs at 4.22 Å", "energy_meV_per_magnetic_atom": 97}, {"order": "spins opposed in none of the Co–Co pairs at 2.43 Å, half of the Co–Fe pairs at 2.46 Å and none of the Co–Co pairs at 4.22 Å", "energy_meV_per_magnetic_atom": 152}, {"order": "Co opposed to Fe (spins opposed in none of the Co–Co pairs at 2.43 Å, all of the Co–Fe pairs at 2.46 Å and none of the Co–Co pairs at 4.22 Å) (1.0 μB on Co)", "energy_meV_per_magnetic_atom": 199}]}, "structure": {"cell": {"a": 4.956, "c": 7.908}, "sites": [["Sc", "4f", "1/3", "2/3", 0.0607], ["Fe", "2a", 0, 0, 0], ["Co", "6h", 0.8301, 0.6602, 0.25]], "relaxed_in": "r²SCAN", "starting_structure": "a calculated one from the Alexandria database"}, "ground_state": {"method": "r²SCAN", "program": "dft", "energy_above_hull_meV_per_atom": 10}, "notes_on_the_results": {"notes": ["By their coarse meshes of k-points, the list's energies can be several meV off.", "The polarisation is averaged over about 0.1 eV, and is negative since it favours the minority spin.", "The crystal lies 10 meV per atom above another structure of this formula, one from Alexandria in space group R-3m.", "The opposed moments on Sc are too small to count in the order's name, and over 0.5 μB they would make it ferrimagnetic.", "This is the lowest state found from 12 collinear starts. The list's distances and energies, per Fe or Co atom, are from rougher runs with fewer k-points, on the structure relaxed from parallel spins. With the two compared states relaxed and with the full k-points, the best other state lies 82 meV per Fe or Co atom higher. The list leaves out further states, from +160 up."]}}